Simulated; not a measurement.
{"formula": "YMg2Cr3S8", "space_group": "R-3m", "property": "lattice thermal conductivity", "of": {"temperature_K": 600}, "method": {"name": "the phonons' Boltzmann equation with three-phonon, four-phonon and isotope scattering but none by spins, and wave-like tunnelling between branches, on forces from r²SCAN", "program": "The DFT code, phono3py 4.13 and FourPhonon 1.3, with our own scripts for the force constants", "known_error": "In our test of r²SCAN near 300 K on 44 crystals that are bonded in three dimensions, it lay typically 13% above single crystals' measured values and 50% above polycrystals', and one in ten was off by a factor of 2. None of those was a metal or a magnet, or held hydrogen."}, "notes": ["The crystal is taken as perfectly ordered, and any mixing of its elements on one kind of site, as in a solid solution, would usually lower the conductivity, and greatly if their masses differ widely.", "The conductivity is a mean over directions, for the perfect lattice as it is at 0 K, whether or not that survives to this temperature.", "The force constants were fitted to the forces in 46 randomly displaced supercells, with Born charges found by perturbation theory with PBEsol+U, on the crystal as relaxed in that, with a U of 2.8 eV on Cr.", "The forces are those of the antiferromagnetic state that was calculated, at 0 K. Heat that the spins carry is left out, and so is their scattering of phonons. That scattering would lower the lattice's part, above all where the spins are disordered. In our test at 300 K, MnF₂, MnO and MnTe, and NiO and Fe₂O₃ with a U, came out at 0.7 to 1.4 times their measured conductivities, but Cr₂O₃ at 3.4 times.", "The strongest bonds set the cubic forces' share, which says little of a loosely held atom.", "The carriers' medians are weighted by the heat that each mode carries, and that of the free path needn't be the product of the other two. These medians follow whichever modes still carry the heat, so more scattering can raise them.", "Branches are counted from the lowest at each wavevector.", "The phonons' mesh has 729 wavevectors, and a listed mode's share of the heat is that of all its equivalent wavevectors together. The modes nearest Γ also stand for the longer waves that the mesh misses, so their shares, and those of the lowest frequencies, depend on the mesh.", "Tunnelling between branches is in the conductivity, and is left out of the shares of the heat and of the medians.", "An element's sites are numbered in the order in which the structure lists them.", "The heat capacity and the diffusivity too are the vibrations' alone.", "Wavevectors q are in the reciprocal axes of the conventional cell.", "The remaining notes are on the crystal's structure and ground state.", "r²SCAN can choose the wrong magnetic order, or give one to a crystal that really has none."], "caution": "The crystal's structure or ground state is in some doubt; see the notes after the results.", "values": {"conductivity_W_per_m_K": 5.4, "conductivity_by_axis_W_per_m_K": {"a": 5.3, "b": 5.3, "c": 5.6}, "isotopically_pure_conductivity_W_per_m_K": 5.4, "conductivity_in_100_nm_grains_W_per_m_K": 3.5, "conductivity_by_axis_within_one_100_nm_grain_W_per_m_K": {"a": 3.5, "b": 3.5, "c": 3.6}, "frequency_below_which_heat_is_carried_in_100_nm_grains_cm-1": {"50%": 71, "90%": 208}, "percent_of_heat_by_the_lowest_three_branches_in_100_nm_grains": 64, "lattice_thermal_diffusivity_mm2_per_s": 2.7, "isochoric_heat_capacity_MJ_per_m3_K": 1.99, "heat_carriers": {"median_free_path_nm": 48, "median_speed_km_per_s": 2.8, "median_lifetime_ps": 15, "percent_of_heat_capacity_that_carries_half_the_heat": 0.79}, "frequency_below_which_heat_is_carried_cm-1": {"50%": 54, "90%": 171}, "percent_of_heat_by_frequency_cm-1": {"0 to 25": 10, "25 to 50": 34, "50 to 75": 24, "75 to 100": 11, "100 to 125": 5, "125 to 150": 4, "150 to 175": 3, "175 to 200": 3, "200 to 225": 2, "225 to 250": 2, "over 250": 3}, "percent_of_heat_by_branch": {"1": 21, "2": 32, "3": 23, "4": 4, "5": 3, "6": 1, "7 to 42": 16}, "modes_that_carry_the_most_heat": [{"branch": 3, "at": "q = (1/9, 0, 0)", "equivalent_wavevectors": 6, "frequency_cm-1": 36, "speed_km_per_s": 6.1, "lifetime_ps": 35, "percent_of_heat": 5.2}, {"branch": 2, "at": "q = (1/9, 0, 0)", "equivalent_wavevectors": 6, "frequency_cm-1": 20, "speed_km_per_s": 3.4, "lifetime_ps": 96, "percent_of_heat": 4.5}, {"branch": 2, "at": "q = (1/9, 0, 1/3)", "equivalent_wavevectors": 6, "frequency_cm-1": 30, "speed_km_per_s": 3.5, "lifetime_ps": 60, "percent_of_heat": 2.8}, {"branch": 1, "at": "q = (1/9, 0, 0)", "equivalent_wavevectors": 6, "frequency_cm-1": 16, "speed_km_per_s": 2.9, "lifetime_ps": 78, "percent_of_heat": 2.6}, {"branch": 3, "at": "q = (1/9, 0, 1/3)", "equivalent_wavevectors": 6, "frequency_cm-1": 52, "speed_km_per_s": 5.9, "lifetime_ps": 20, "percent_of_heat": 2.6}, {"branch": 2, "at": "q = (0, 1/9, 1/3)", "equivalent_wavevectors": 6, "frequency_cm-1": 29, "speed_km_per_s": 3.4, "lifetime_ps": 57, "percent_of_heat": 2.5}, {"branch": 1, "at": "q = (0, 1/9, 1/3)", "equivalent_wavevectors": 6, "frequency_cm-1": 29, "speed_km_per_s": 3.4, "lifetime_ps": 54, "percent_of_heat": 2.3}, {"branch": 3, "at": "q = (0, 1/9, 1/3)", "equivalent_wavevectors": 6, "frequency_cm-1": 49, "speed_km_per_s": 5.7, "lifetime_ps": 18, "percent_of_heat": 2.2}], "heat_capacity_weighted_anharmonic_linewidth_percent_of_frequency": 1.7, "cubic_forces_at_classical_thermal_displacements_percent_of_harmonic": 24, "four_phonon_percent_of_heat_carrying_phonons_scattering": 11, "tunnelling_percent_of_conductivity": 7}, "structure": {"cell": {"a": 7.322, "c": 18.297}, "sites": [["Y", "3a", 0, 0, 0], ["Mg", "6c", 0, 0, 0.3755], ["Cr", "9d", 0.5, 0, 0.5], ["S", "6c", 0, 0, 0.2374], ["S", "18h", 0.1587, 0.8413, 0.0961]], "relaxed_in": "r²SCAN", "starting_structure": "a calculated one from the Materials Project"}, "ground_state": {"method": "r²SCAN", "program": "dft", "energy_above_hull_meV_per_atom": 53, "magnetic_order": "antiferromagnetic"}, "notes_on_the_results": {"notes": ["The conductivity would be 13% higher without four-phonon scattering, and 1% lower in the relaxation-time approximation.", "Our own correction for the longest sound waves, which phono3py's mesh samples poorly, gives 12% of the conductivity.", "The grains' walls are taken to scatter every phonon. The conductivity in grains includes 0.35 W/(m K) of tunnelling, which was calculated again with the walls' scattering added to the modes' widths. The values by axis within one grain include tunnelling.", "Tunnelling isn't calculated again for the mean values without four-phonon scattering and with one isotope of each element, but is held at 0.36 W/(m K).", "By the fitted force constants, the lowest optical mode at Γ is 95 cm⁻¹, with 54% of its kinetic energy on Y, 28% on S (18% on S2) and 18% on Cr; and the lowest mode of the waves that double the cell, at q = (1/2, 0, 1/2), is 55 cm⁻¹, moving the atoms mostly perpendicular to c, with 51% of its kinetic energy on Y, 35% on S (32% on S2) and 11% on Cr. A mode can be low because its atoms are heavy, so these shares needn't show which atom is held most loosely.", "A separate calculation of its harmonic spectrum, by frozen waves, found no imaginary mode at its own wavevectors.", "The remaining notes are on the crystal's structure and ground state.", "Without a U, the gap in r²SCAN of a compound with moments on an open d shell can be several times too narrow."]}, "run_times": {"this_property": ["Drawing of randomly displaced supercells: 3 s on 4 vCPUs (Intel Xeon).", "r²SCAN single point, 29 runs (spin-polarised): from 33 s (84 atoms, 6 k-points) to 2.3 min (140 atoms, 2×2×2 k-mesh) on 16 vCPUs, summing to 33 min.", "r²SCAN single point, 20 runs (spin-polarised): from 75 s (84 atoms, 6 k-points) to 9.3 min (140 atoms, 3 k-points) on 4 vCPUs, summing to 67 min.", "r²SCAN single point (112 atoms, 6 k-points, spin-polarised): 5 s on one H100 GPU.", "PBEsol+U single point, 2 runs (28 atoms, spin-polarised): 11 s (25 k-points) and 31 s (75 k-points) on 4 vCPUs (AMD EPYC).", "PBEsol+U relaxation (28 atoms, 25 k-points, spin-polarised, 5 steps): 49 s on 4 vCPUs (Intel Xeon Platinum 8375C).", "PBEsol+U single point with band energies, 2 runs (28 atoms, 75 k-points, spin-polarised): 45 s (bands at 28 k-points) and 94 s (bands at 20 k-points) on 4 vCPUs.", "PBEsol+U single point with band energies (28 atoms, 75 k-points, bands at 15 k-points, spin-polarised): 10 s on 16 vCPUs (AMD EPYC).", "PBEsol+U DFPT permittivity and Born charges with their ground state (28 atoms, 49 k-points, further k-points of its own for the field's response, spin-polarised): 3.6 min on 16 vCPUs (AMD EPYC).", "phono3py and FourPhonon, phonon Boltzmann transport with three-phonon scattering and randomly sampled four-phonon processes, after a fit of force constants to given forces (14 atoms, 729 three-phonon q-points): 4.6 min on 16 vCPUs (AMD EPYC).", "Together these used 16 vCPU-hours and 5 s of an H100."]}}